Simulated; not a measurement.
{"formula": "KAg11V4O16", "space_group": "Pbca", "property": "a calculation that gave no result", "of": "relaxed structure and ground state", "method": {"name": "AM05", "program": "VASP 6.6.1", "in_general": "The crystal is relaxed with density functional theory in VASP, a plane-wave PAW code, using AM05, a GGA functional, with spin. DFT starts from a learned potential's guess (PET-MAD or PET-OMat) where that lies near the starting structure, and from the starting structure too where the guess goes far. A few collinear magnetic orders are tried wherever a moment survives, and the relaxation keeps the starting symmetry unless such an order lowers it. All this is at 0 K, for perfectly ordered crystals, without zero-point energy, spin–orbit coupling, a Hubbard U or long-range dispersion forces. VASP gives the energies, forces and stresses, and our own optimiser moves the atoms and the cell, with the stress corrected for the finite cutoff."}, "notes": ["Its times may leave out other runs that it had begun."], "structure": {"relaxed_in": null, "starting_structure": "a measured one from the Crystallography Open Database", "before_relaxation": {"space_group": "Pbca", "cell": {"a": 10.545, "b": 16.533, "c": 10.629}, "sites": [["K", "4a", 0, 0, 0], ["Ag", "4b", 0, 0, 0.5], ["Ag", "8c", 0.0185, 0.133, 0.2771], ["Ag", "8c", 0.0263, 0.632, 0.7862], ["Ag", "8c", 0.2149, 0.6259, 0.9903], ["Ag", "8c", 0.2156, 0.1233, 0.4781], ["Ag", "8c", 0.2449, 0.2462, 0.7547], ["V", "8c", 0.0012, 0.2316, 0.9866], ["V", "8c", 0.2405, 0.001, 0.7363], ["O", "8c", 0.0813, 0.6674, 0.421], ["O", "8c", 0.0836, 0.0002, 0.6836], ["O", "8c", 0.0892, 0.2055, 0.5844], ["O", "8c", 0.104, 0.1804, 0.8909], ["O", "8c", 0.104, 0.7136, 0.1089], ["O", "8c", 0.185, 0.0844, 0.1836], ["O", "8c", 0.1846, 0.5846, 0.6779], ["O", "8c", 0.2436, 0.0029, 0.8977]]}}, "notes_on_the_results": {"notes": ["It was stopped before it finished."]}, "run_times": {"this_calculation": ["The learned potential PET-OMat, first guess at the structure, which DFT may not use (128 atoms): 26 s on 4 vCPUs (AMD EPYC).", "VASP, AM05 single point, 8 runs (128 atoms): from 73 min (8 k-points, light settings) to 6.9 h (18 k-points) on 32 vCPUs, summing to 29 h.", "The learned potential PET-OMat, finite-difference Hessian to precondition DFT's relaxation, 2 runs (128 atoms): 43 to 54 s each on 4 vCPUs (AMD EPYC).", "VASP, AM05 relaxation, 2 runs (128 atoms, 7 steps): 7.0 h (8 k-points) and 7.9 h (4 k-points) on 32 vCPUs (AMD EPYC).", "VASP, AM05 single point with band energies, unfinished, 2 runs (128 atoms, 18 k-points): 8.5 to 10 h each on 32 vCPUs (AMD EPYC).", "VASP, check of an input that wasn't run, unfinished: 3 s on 32 vCPUs (AMD EPYC).", "Together these used 1986 vCPU-hours."]}}